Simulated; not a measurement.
{"formula": "Na3LiZr3Se8", "space_group": "R-3m", "property": "refractive index and optical absorption", "method": {"name": "r²SCAN by independent particles, moved to HSE06's gap, without excitons, local fields, phonons or spin–orbit coupling", "program": "dft", "known_error": "In our tests on 54 crystals with direct gaps over 1.2 eV, it missed the refractive index measured below the gap by 3% on average, while Abbe numbers were about a quarter too high, and absorption near the edge was often only half the measured."}, "notes": ["The onsets share the error of HSE06's gap. In our tests on 150 semiconductors to which it gave 1 to 4 eV, HSE06 missed the measured gap by 0.3 eV on average, and was up to about 1 eV too narrow in ionic ones.", "Coordinates of k are in the reciprocal axes of the conventional cell."], "caution": "Some of these results are doubtful; see the notes after them.", "structure": {"cell": {"a": 7.798, "c": 20.748}, "sites": [["Na", "9d", 0.5, 0, 0.5], ["Li", "3a", 0, 0, 0], ["Zr", "9e", 0.5, 0, 0], ["Se", "6c", 0, 0, 0.2576], ["Se", "18h", 0.1612, 0.8388, 0.5944]], "relaxed_in": "r²SCAN", "starting_structure": "a calculated one from the Alexandria database"}, "values": {"refractive_index_at_long_wavelengths": 2.84, "electronic_permittivity": 8.06, "refractive_index_at_589_nm": 3.22, "refractive_index_at_589_nm_by_polarisation": {"across c": 3.41, "along c": 2.81}, "birefringence_at_long_wavelengths": 0.458, "birefringence_at_589_nm": 0.605, "abbe_number": null, "onset_of_direct_absorption_at_1_per_μm_eV": 1.27, "onset_above_band_gap_eV": 0.12, "onset_of_direct_absorption_at_10_per_μm_eV": 2.51, "direct_absorption_at_589_nm_per_μm": 6.0, "efficiency_of_an_ideal_solar_cell_0.5_μm_thick_by_direct_absorption_percent": 29.2}, "ground_state": {"method": "r²SCAN", "program": "dft", "energy_above_hull_meV_per_atom": 57, "magnetic_order": "none"}, "notes_on_the_results": {"notes": ["Every transition is moved up by 0.43 eV, which makes the least direct gap 1.24 eV, as in HSE06. The band gap in HSE06 is 1.15 eV, and without phonons nothing is absorbed between the two.", "The transition across r²SCAN's least direct gap, at the zone-boundary point k = (0, 0.5, 1), is weak: its Kane energy 2|p|²/m is 0.10 eV, as a mean over polarisations (0.14 across c and 0.00 along c). The first transition at that point whose mean Kane energy is 1 eV or more lies 1.23 eV higher.", "Some polarisation reaches 1 per μm at 1.26 eV, and at 1.67 eV all of them do, a spread of 0.41 eV. By axis, it is first reached at 1.26 eV across c and 1.67 eV along c.", "Up to 8 eV, the mean ε₂, smoothed by 0.1 eV, has peaks of 2.7 at 1.5 eV, 14 at 2.9 eV and 7.5 at 6.5 eV.", "Light of 589 nm lies above the direct gap, so the index there is the real part of a complex one, which we haven't tested and which can change fast with the wavelength. The mean index rises by 1.0228 from 656 to 486 nm, for an Abbe number of 2.2, which doesn't count, since the crystal absorbs at or near those wavelengths.", "Sunlight (AM1.5G) offers 42.2 mA/cm² above the band gap of 1.15 eV, of which a film 500 nm thick on a mirror, with no reflection at its front, absorbs 36.9 by direct transitions. With only the radiative loss of a perfect absorber with that gap, a film's efficiency would be 29.2%.", "The remaining notes are on the crystal's structure and ground state.", "At its size, the gap in r²SCAN is typically 20 to 40% too narrow, by our tests, and can be under half the real one."]}, "run_times": {"this_property": ["HSE06 single point with band energies (15 atoms, 50 k-points, bands at 2 k-points): 68 s on 16 vCPUs (Intel Xeon).", "r²SCAN single point with independent-particle optics (15 atoms, 108 k-points, 179 bands, k·p interpolation between the k-points): 94 s on 4 vCPUs (Intel Xeon).", "r²SCAN single point with independent-particle optics (15 atoms, 108 k-points, 1 k-point for the optics, 38 empty bands): 43 s on 4 vCPUs (Intel Xeon).", "Together these used 27 vCPU-minutes."]}}